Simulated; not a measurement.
{"formula": "GaSe", "space_group": "P6_3mc", "property": "orbital make-up of the electronic states", "method": {"name": "r²SCAN+rVV10, with Löwdin's projections of the states", "program": "our DFT code", "known_error": "In our tests on 61 crystals, our DFT code and VASP agreed within 0.05 eV on a centre and 1 point on a share nine times in ten, but another choice of orbitals often changes a share by 10 to 60% of itself, and typically moves a centre by 0.1 eV, or by 0.3 for an early metal's d and 0.7 for a metal's p."}, "notes": ["Our DFT code projects the states on free atoms' orbitals, made orthogonal by Löwdin's method, and our own script averages over energy, so counts and shares are approximate.", "A shell's centre is the mean energy of the middle 80% of its filled states, over all its element's atoms, and its marks are the means around their 10% and 90% points. Its count includes its share of the bonds, so a formally empty shell has one too.", "Energies are from the valence-band top, and states are counted down to −17 eV. A shell may have gaps between its marks, so its centre is a mean and needn't be a level. Weight in a distant band can pull a mark far out, and the centre too.", "The shares of the highest filled and the lowest empty state are means over any states that are degenerate with them. Those within 0.3 eV can differ, since a flatter band nearby can outweigh that state.", "The rest of the states lies in shells that aren't named, such as most elements' outer s, or in no orbital, as between the atoms.", "These states are calculated without spin–orbit coupling, which would split Se 4p.", "The remaining notes are on the crystal's structure and ground state.", "The gap in r²SCAN+rVV10 is typically 20 to 30% too narrow, by our tests."], "values": {"filled_shells": {"Ga 4s": {"electrons_per_atom": 1.1, "centre_eV": -6.89, "lower_mark_eV": -12.1, "upper_mark_eV": -3.1}, "Ga 4p": {"electrons_per_atom": 1.8, "centre_eV": null, "lower_mark_eV": null, "upper_mark_eV": -1.7}, "Se 4p": {"electrons_per_atom": 4.4, "centre_eV": -3.3, "lower_mark_eV": -6.5, "upper_mark_eV": -1.6}}, "shares_within_0.3_eV_of_the_valence_band_top_percent": {"Se 4p": 72, "Ga 4p": 19, "Ga 4s": 6, "the rest": 3}, "shares_within_0.3_eV_of_the_conduction_band_bottom_percent": {"Ga 4p": 36, "Se 4p": 26, "Ga 4s": 23, "the rest": 16}, "shares_of_the_highest_filled_state_percent": {"Se 4p": 75, "Ga 4p": 17, "Ga 4s": 5, "the rest": 3}, "shares_of_the_lowest_empty_state_percent": {"Ga 4s": 38, "Ga 4p": 18, "Se 4p": 17, "the rest": 27}}, "structure": {"cell": {"a": 3.755, "c": 32.175}, "sites": [["Ga", "2a", 0, 0, 0], ["Ga", "2a", 0, 0, 0.0756], ["Ga", "2b", "1/3", "2/3", 0.2496], ["Ga", "2b", "1/3", "2/3", 0.3252], ["Se", "2a", 0, 0, 0.2137], ["Se", "2a", 0, 0, 0.3612], ["Se", "2b", "1/3", "2/3", 0.464], ["Se", "2b", "1/3", "2/3", 0.6116]], "relaxed_in": "r²SCAN+rVV10", "starting_structure": "a measured one from the Crystallography Open Database"}, "ground_state": {"method": "r²SCAN+rVV10", "program": "our DFT code", "energy_above_hull_meV_per_atom": 0, "magnetic_order": "none"}, "notes_on_the_results": {"notes": ["Part of Ga 4p lies far down, among the s bands, which pull its lower mark down to −13.6 eV, and can pull its centre too, which comes out at −4.98 eV, so neither is given as a value."]}, "run_times": {"this_property": ["Our DFT code, r²SCAN+rVV10 single point with density of states (16 atoms, 192 k-points, 867-point k-mesh for the density of states): 47 s on 16 vCPUs (AMD EPYC)."]}}